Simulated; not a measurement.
{"formula": "RuRhZnSb", "space_group": "F-43m", "property": "plasma frequency and Fermi velocity", "method": {"name": "r²SCAN", "program": "The DFT code and BoltzTraP2 26.3.1", "known_error": "In our tests on 28 metals, its plasma frequencies missed the measured ones by 13% in the median and were mostly too high, most of all in the magnets Fe and FeSn, at 1.7 and 2.6 times the measured."}, "notes": ["BoltzTraP2 interpolated the bands from 286 irreducible k-points. The sums over the Fermi surface are at 300 K, without spin–orbit coupling. The plasma frequency is Drude's, unscreened. All electrons are taken to have one mean free path λ, which isn't calculated. Correlations that make electrons heavier are left out."], "structure": {"cell": {"a": 6.21}, "sites": [["Ru", "4a", 0, 0, 0], ["Rh", "4b", 0.5, 0.5, 0.5], ["Zn", "4c", 0.25, 0.25, 0.25], ["Sb", "4d", 0.75, 0.75, 0.75]], "relaxed_in": "r²SCAN", "starting_structure": "a calculated one from the Alexandria database"}, "values": {"plasma_frequency_eV": 4.37, "rms_fermi_velocity_1e5_m_per_s": 4.97, "resistivity_times_mean_free_path_1e-16_ohm_m2": 16.8}, "ground_state": {"method": "r²SCAN", "program": "dft", "energy_above_hull_meV_per_atom": 99, "magnetic_order": "none"}, "notes_on_the_results": {"notes": ["On their own k-mesh, these sums have 0.44 states per eV and atom at the Fermi level."]}, "run_times": {"this_property": ["r²SCAN single point with band energies, 5 runs (4 atoms, 9×9×9 k-mesh): from 5 s (bands at 56 k-points) to 12 s (bands at 320 k-points) on 4 vCPUs (AMD EPYC), summing to 41 s.", "BoltzTraP2, band interpolation and Boltzmann transport, 3 runs (4 atoms, 4 bands): from 10 s (120 irreducible k-points) to 11 s (56 irreducible k-points) on 4 vCPUs (Intel Xeon), summing to 31 s.", "Together these used 4.8 vCPU-minutes."]}}